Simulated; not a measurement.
{"formula": "SrMg9Ga3", "space_group": "C2/m", "property": "optical response and colour of a metal", "method": {"name": "r²SCAN", "program": "dft", "known_error": "In our tests on 21 metals, its reflectance near 633 nm missed the measured one by 4 percentage points in the median, but by 19 to 28 in copper, TiN and AuAl₂, and in an earlier test by 38 in VN."}, "notes": ["The spectrum is that of independent particles, without local fields or spin–orbit coupling. The free electrons' damping isn't calculated, but taken as 0.1 eV. The transitions between bands are smeared by 0.1 eV, and their lifetimes, which would smooth peaks and dips, are left out.", "A reflectance is a flat surface's at normal incidence, and the colour is that of its mirror reflection in daylight. They and ε are means over polarisations. The film is free-standing and has that mean ε, and the sunlight is AM1.5G. The sphere is far smaller than the wavelength, and a value for a range is a mean over photon energy.", "The lowest plasmon is taken as the first energy at which ε₁ rises through zero with an ε₂ under 2, or under 5 if that zero is sharp. The strongest peak of energy loss can lie far higher. Over 8 eV ε₁ often grazes zero, so the plasmon can be many eV wide, and another zero could have counted. Its energy hasn't been tested against measurement."], "values": {"unscreened_plasma_energy_of_free_electrons_eV": 5.09, "least_unscreened_plasma_energy_over_polarisations_eV": 4.28, "polarisation_of_plasmon_and_onset": "in the direction in which the crystal conducts best", "lowest_plasmon_eV": 11.6, "interband_onset_eV": null, "reflectance_percent": {"450 nm": 77, "550 nm": 77, "633 nm": 78, "650 nm": 78}, "permittivity_at_633_nm": {"ε1": -22, "ε2": 20}, "interband_ε2": {"0.5 eV": 123, "0.75 eV": 89, "1 eV": 58, "1.25 eV": 45, "1.5 eV": 34, "2 eV": 19, "3 eV": 7.6, "5 eV": 1.8}, "plasmonic_quality_−ε1/ε2_at_633_nm": 1.1, "colour_CIELAB": {"L*": 90, "a*": 0, "b*": 0, "C*": 0}, "sunlight_absorbed_by_an_opaque_piece_percent": 21, "daylight_through_a_10_nm_film_percent": 19, "width_of_hyperbolic_range_eV": 0.0, "absorption_of_a_small_sphere_in_water_um2_per_um3": {"400 to 700 nm": 9.9, "700 to 1350 nm": 2.4}, "mean_interband_ε2_from_800_to_2500_nm": 65}, "structure": {"cell": {"a": 5.737, "b": 14.16, "c": 7.615, "beta": 111.68}, "sites": [["Sr", "2a", 0, 0, 0], ["Mg", "2c", 0, 0, 0.5], ["Mg", "8j", 0.1018, 0.3887, 0.2141], ["Mg", "8j", 0.1721, 0.1786, 0.3472], ["Ga", "2d", 0, 0.5, 0.5], ["Ga", "4e", 0.25, 0.25, 0]], "relaxed_in": "r²SCAN", "starting_structure": "a calculated one from the Alexandria database"}, "ground_state": {"method": "r²SCAN", "program": "dft", "energy_above_hull_meV_per_atom": 42, "magnetic_order": "none"}, "notes_on_the_results": {"notes": ["The free electrons' plasma energy is 5.09 eV (6.3 at 3° from a, 4.5 nearly perpendicular to the ab plane and 4.3 along b). The plasmon is given for light polarised in the direction in which the crystal conducts best. With the transitions between bands, the lowest plasmon lies at 11.60 eV, where that polarisation's ε₁ rises through zero and ε₂, with the free electrons' part, is 0.10.", "For light polarised in the direction in which the crystal conducts best, the ε₂ of the transitions between bands is already over 1 at 0.3 eV, the lowest energy that is looked at, so no onset is given. A clear window, in which it stays under 1 just above the plasmon, is looked for only where the plasmon lies under 5 eV.", "At 633 nm, depending on the polarisation, the reflectance runs from 76 to 79%, a contrast of 2 points by the unrounded values.", "The absorption of a small sphere of it in water has no strong, clear peak between 0.5 and 5 eV, but rises to 216 μm² per μm³ by 5 eV. The sphere's plasmon needs ε₁ near −3.5 and a small ε₂."]}, "run_times": {"this_property": ["r²SCAN single point with independent-particle optics (13 atoms, 240 k-points, 158 bands, k·p interpolation between the k-points): 84 s on 16 vCPUs (AMD EPYC)."]}}